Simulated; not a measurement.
{"formula": "LiCa2CeTe4", "space_group": "P2/m", "property": "refractive index and optical absorption", "method": {"name": "r²SCAN+rVV10 by independent particles, moved to HSE06's gap, without excitons, local fields, phonons or spin–orbit coupling", "program": "dft", "known_error": "In our test on PbTe, whose gap spin–orbit coupling nearly closes, this method falsely made it a solar cell of 28% efficiency."}, "notes": ["Spin–orbit coupling, which is left out, splits a partly filled f shell, and may change the gap and this spectrum markedly.", "The onsets share the error of HSE06's gap. We have no test on such magnets, and in our tests on 44 magnetic insulators of 3d metals HSE06 missed the measured gap by 0.7 eV on average.", "The remaining notes are on the crystal's structure and ground state.", "r²SCAN leaves the 4f electron of trivalent Ce at the Fermi level, which can make an insulator a metal. A partly filled 4f shell has several states in r²SCAN, and a calculation can end in one that is up to 0.1 eV per atom above the lowest.", "Beside the open 4f shell of trivalent Ce, Eu or Yb, the gap in r²SCAN+rVV10 usually opens at the 4f levels, and was 4 to 8 times too narrow in our tests on five oxides.", "With spin–orbit coupling a gap in r²SCAN+rVV10 is usually too narrow, so it needn't be nearer the real one than the gap without.", "r²SCAN+rVV10 can choose the wrong magnetic order, or give one to a crystal that really has none."], "caution": "Some of these results are doubtful; see the notes after them.", "values": {"refractive_index_at_long_wavelengths": 2.51, "electronic_permittivity": 6.28, "refractive_index_at_589_nm": 2.73, "refractive_index_at_589_nm_by_polarisation": {"at 46° from a": 2.69, "along b": 2.72, "at 27° from c": 2.78}, "birefringence_at_long_wavelengths": 0.073, "birefringence_at_589_nm": 0.095, "abbe_number": null, "onset_of_direct_absorption_at_1_per_μm_eV": 2.53, "onset_above_band_gap_eV": 1.02, "onset_of_direct_absorption_at_10_per_μm_eV": 3.17, "direct_absorption_at_589_nm_per_μm": 0.2, "efficiency_of_an_ideal_solar_cell_0.5_μm_thick_by_direct_absorption_percent": 9.1}, "structure": {"cell": {"a": 7.678, "b": 4.503, "c": 7.734, "beta": 109}, "sites": [["Li", "1a", 0, 0, 0], ["Ca", "1f", 0, 0.5, 0.5], ["Ca", "1g", 0.5, 0, 0.5], ["Ce", "1e", 0.5, 0.5, 0], ["Te", "2m", 0.244, 0, 0.7522], ["Te", "2n", 0.2467, 0.5, 0.2472]], "relaxed_in": "r²SCAN+rVV10", "starting_structure": "a calculated one from the Alexandria database"}, "ground_state": {"method": "r²SCAN+rVV10", "program": "dft", "energy_above_hull_meV_per_atom": 28, "magnetic_order": "antiferromagnetic"}, "notes_on_the_results": {"notes": ["Spin–orbit coupling takes much of r²SCAN+rVV10's gap, so this spectrum, which lacks it, may be far from the real one.", "Every transition is moved up by 0.76 eV, which makes the least direct gap 1.51 eV, as in HSE06. That is also its band gap.", "The transition across r²SCAN+rVV10's least direct gap is forbidden or nearly so: its Kane energy 2|p|²/m is under 0.01 eV. The first transition at that point whose mean Kane energy is 1 eV or more lies 1.67 eV higher.", "Direct absorption that is under 1 per μm, but can still matter in a thick piece, begins at the least direct gap of 1.51 eV.", "Some polarisation reaches 1 per μm at 2.50 eV, and at 2.60 eV all of them do, a spread of 0.10 eV. The first polarisation lies along b and the last nearly perpendicular to the bc plane, 90° apart.", "Up to 9 eV, the mean ε₂, smoothed by 0.1 eV, has peaks of 8.2 at 4.1 eV and 10 at 5.9 eV.", "Light of 589 nm lies above the direct gap, so the index there is the real part of a complex one, which we haven't tested and which can change fast with the wavelength. The mean index rises by 0.2323 from 656 to 486 nm, for an Abbe number of 7.5, which doesn't count, since the crystal absorbs at or near those wavelengths.", "Sunlight (AM1.5G) offers 28.6 mA/cm² above the band gap of 1.51 eV, of which a film 500 nm thick on a mirror, with no reflection at its front, absorbs 8.3. With only the radiative loss of a perfect absorber with that gap, a film's efficiency would be 9.1%. That is as uncertain as the absorption near the edge.", "The shift exceeds the gap that it corrects, so the strength of the absorption near the edge is uncertain. Where that absorption is strong, the index is uncertain too, even at long wavelengths. In a magnet one shift for all transitions is crude, and those within an ion's own shell, which colour many such crystals, are missing. If p, d or f levels of Te form a band edge, spin–orbit coupling mixes them, which can brighten a weak or forbidden transition, though not one that parity forbids, and can shrink the spread between polarisations. r²SCAN+rVV10 misplaces the f levels of Ce, so the transitions from or to them are unreliable."]}, "run_times": {"this_property": ["HSE06 single point with band energies (16 atoms, 16 k-points, bands at 5 k-points, spin-polarised): 9.2 min on 16 vCPUs (Intel Xeon).", "r²SCAN+rVV10 single point with independent-particle optics, 2 runs (16 atoms, 72 k-points, spin-polarised): 2.5 min (1 k-point for the optics, 70 empty bands) and 36 min (132 empty bands, k·p interpolation between the k-points) on 16 vCPUs (Intel Xeon).", "Together these used 13 vCPU-hours."]}}